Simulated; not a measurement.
{"formula": "Cu4GaAl", "space_group": "C2/m", "property": "electric field gradients and quadrupole couplings", "method": {"name": "r²SCAN", "program": "dft", "known_error": "In our tests on 74 crystals, 83 quadrupole couplings of various elements lay typically 10% from the measured ones, and within 25% four times in five, though small ones can be far off."}, "notes": ["The gradients are for atoms at rest. Vzz is the tensor's principal value of largest size. A coupling is the size of eQVzz/h, for the isotope's tabulated quadrupole moment Q (Stone, IAEA, INDC(NDS)-0833, 2021). A site's number counts its element's sites in the structure's order."], "caution": "Some of these results are doubtful; see the notes after them.", "structure": {"cell": {"a": 8.429, "b": 3.4, "c": 5.481, "beta": 108.93}, "sites": [["Cu", "4i", 0.3322, 0, 0.6645], ["Cu", "4i", 0.3335, 0, 0.1683], ["Ga", "2a", 0, 0, 0], ["Al", "2c", 0, 0, 0.5]], "relaxed_in": "r²SCAN", "starting_structure": "a calculated one from the Alexandria database"}, "values": {"sites": {"Cu1": {"Vzz_1e21_V_per_m2": 1.4, "asymmetry": 0.29, "Vzz_axis": "along b", "isotope": "63Cu", "quadrupole_coupling_size_MHz": 7.45, "highest_NQR_line_MHz": 3.78}, "Cu2": {"Vzz_1e21_V_per_m2": 1.27, "asymmetry": 0.26, "Vzz_axis": "along b", "isotope": "63Cu", "quadrupole_coupling_size_MHz": 6.78, "highest_NQR_line_MHz": 3.43}, "Ga": {"Vzz_1e21_V_per_m2": 1.49, "asymmetry": 0.72, "isotope": "69Ga", "quadrupole_coupling_size_MHz": 6.16, "highest_NQR_line_MHz": 3.34}, "Al": {"Vzz_1e21_V_per_m2": -0.7, "asymmetry": 0.87, "isotope": "27Al", "quadrupole_coupling_size_MHz": 2.48, "highest_NQR_line_MHz": 0.671}}}, "ground_state": {"method": "r²SCAN", "program": "dft", "energy_above_hull_meV_per_atom": 36, "magnetic_order": "none"}, "notes_on_the_results": {"notes": ["By Löwdin's projections, Cu1's d orbitals hold 9.74 electrons, and dxy + dx²−y² − (dxz + dyz)/2 − dz² is +0.01, with z along the axis of Vzz; Cu2's d orbitals hold 9.74 electrons, and dxy + dx²−y² − (dxz + dyz)/2 − dz² is +0.01, with z along the axis of Vzz. These counts move charge from anions to cations, so they compare only between sites with like neighbours, and to about 0.03 electron. A positive imbalance makes Vzz more positive, but uneven p orbitals, which aren't counted, often outweigh it.", "At Ga and Al, a coarser mesh of k-points may change the gradient by up to a quarter, or by 0.04 × 10²¹ V/m² where it is small.", "Where the asymmetry is near 1, Vzz's sign and axis say little."]}, "run_times": {"this_property": ["r²SCAN single point with electric field gradients, 2 runs (6 atoms): 19 s (2,800 k-points) and 29 s (5,408 k-points) on 16 vCPUs (AMD EPYC).", "r²SCAN single point (6 atoms, 1,280 k-points): 45 s on 4 vCPUs (AMD EPYC).", "Together these used 16 vCPU-minutes."]}}